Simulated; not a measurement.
{"formula": "La4Cu4O4SeS3", "space_group": "P4mm", "property": "orbital make-up of the electronic states", "method": {"name": "r²SCAN, with Löwdin's projections of the states", "program": "our DFT code", "known_error": "In our tests on 61 crystals, our DFT code and VASP agreed within 0.05 eV on a centre and 1 point on a share nine times in ten, but another choice of orbitals often changes a share by 10 to 60% of itself, and typically moves a centre by 0.1 eV, or by 0.3 for an early metal's d and 0.7 for a metal's p."}, "notes": ["Our DFT code projects the states on free atoms' orbitals, made orthogonal by Löwdin's method, and our own script averages over energy, so counts and shares are approximate.", "A shell's centre is the mean energy of the middle 80% of its filled states, over all its element's atoms, and its marks are the means around their 10% and 90% points. Its count includes its share of the bonds, so a formally empty shell has one too.", "What a shell has below the lowest energy that is counted, as in the 2s bands of N, O and F, is left out, so its count can be short.", "Energies are from the valence-band top, and states are counted down to −12 eV. A shell may have gaps between its marks, so its centre is a mean and needn't be a level. Weight in a distant band can pull a mark far out, and the centre too.", "The shares of the highest filled and the lowest empty state are means over any states that are degenerate with them. Those within 0.3 eV can differ, since a flatter band nearby can outweigh that state.", "The rest of the states lies in shells that aren't named, such as most elements' outer s, or in no orbital, as between the atoms. Most metals' empty p shells aren't projected on, so their neighbours' counts and shares take in part of that weight.", "The d shell of La is wide enough to take in part of the neighbours' states, so its weight in the filled states can be too high.", "The f shell of La is empty in the free atom, so its count is mixed in from other states, and its weight in the filled states depends much on the projection.", "r²SCAN puts the empty f levels of La too low, so their share of the lowest empty states can be too high.", "These states are calculated without spin–orbit coupling, which would split Se 4p.", "The remaining notes are on the crystal's structure and ground state.", "r²SCAN binds monovalent Cu in oxides too weakly against divalent Cu and the metal, by about 0.1 eV for each Cu atom in our test against measurement. So it makes Cu₂O unstable against CuO and Cu, though the real one is stable.", "r²SCAN puts Cu's and Ag's filled d levels too high, so such a compound's gap is typically 0.6 to 1.1 eV too narrow, and can close."], "values": {"filled_shells": {"La 5d": {"electrons_per_atom": 1.3, "centre_eV": -3.91, "lower_mark_eV": -5.1, "upper_mark_eV": -1.9}, "La 4f": {"electrons_per_atom": 0.2, "centre_eV": -2.93, "lower_mark_eV": -4.2, "upper_mark_eV": -0.9}, "Cu 3d": {"electrons_per_atom": 9.8, "centre_eV": -2.08, "lower_mark_eV": -3.9, "upper_mark_eV": -0.8}, "O 2p": {"electrons_per_atom": 4.6, "centre_eV": -3.46, "lower_mark_eV": -4.4, "upper_mark_eV": -2.5}, "Se 4p": {"electrons_per_atom": 4.8, "centre_eV": -3.34, "lower_mark_eV": -5.3, "upper_mark_eV": -0.6}, "S 3p": {"electrons_per_atom": 4.9, "centre_eV": -3.85, "lower_mark_eV": -5.7, "upper_mark_eV": -0.7}}, "shares_within_0.3_eV_of_the_valence_band_top_percent": {"Cu 3d": 47, "S 3p": 34, "Se 4p": 11, "La 5d": 2, "O 2p": 2, "La 4f": 1, "the rest": 2}, "shares_within_0.3_eV_of_the_conduction_band_bottom_percent": {"La 5d": 39, "La 4f": 29, "Cu 3d": 4, "S 3p": 1, "the rest": 27}, "shares_of_the_highest_filled_state_percent": {"Cu 3d": 44, "S 3p": 38, "Se 4p": 12, "O 2p": 3, "La 5d": 1, "the rest": 1}, "shares_of_the_lowest_empty_state_percent": {"La 5d": 37, "La 4f": 24, "Cu 3d": 6, "the rest": 33}}, "structure": {"cell": {"a": 5.662, "c": 8.597}, "sites": [["La", "1a", 0, 0, -0.0023], ["La", "1b", 0.5, 0.5, 0], ["La", "2c", 0.5, 0, 0.2916], ["Cu", "4d", 0.263, 0.263, 0.6541], ["O", "4d", 0.2499, 0.2499, 0.1451], ["Se", "1a", 0, 0, 0.4892], ["S", "1b", 0.5, 0.5, 0.4838], ["S", "2c", 0.5, 0, 0.8068]], "relaxed_in": "r²SCAN", "starting_structure": "a calculated one from the Materials Project"}, "ground_state": {"method": "r²SCAN", "program": "our DFT code", "energy_above_hull_meV_per_atom": 1, "magnetic_order": "none"}, "run_times": {"this_property": ["Our DFT code, r²SCAN single point with density of states (16 atoms, 75 k-points, 700-point k-mesh for the density of states): 42 s on 16 vCPUs (AMD EPYC)."]}}